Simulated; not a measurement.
{"formula": "La2MnIr4P3", "space_group": "P-4m2", "property": "altermagnetism and spin splitting", "method": {"name": "r²SCAN", "program": "dft", "known_error": "Its classing of a given order agreed with a second analysis for all 137 antiferromagnets in our tests, so it is as sure as the calculated order and structure."}, "notes": ["In the calculated order, spins are opposed in all of the Mn–Mn pairs at 4.14 Å and in none at 5.86 Å. The real crystal's pattern can be another.", "The values leave out spin–orbit coupling.", "The remaining notes are on the crystal's structure and ground state.", "r²SCAN can give a metal moments that are too large, or that the real one lacks, and can choose the wrong order."], "structure": {"cell": {"a": 4.142, "c": 10.003}, "sites": [["La", "2g", 0, 0.5, 0.2482], ["Mn", "1a", 0, 0, 0], ["Ir", "1c", 0.5, 0.5, 0.5], ["Ir", "1d", 0, 0, 0.5], ["Ir", "2g", 0, 0.5, 0.8712], ["P", "1b", 0.5, 0.5, 0], ["P", "2g", 0, 0.5, 0.6354]], "relaxed_in": "r²SCAN", "starting_structure": "a calculated one from the Alexandria database"}, "values": {"is_altermagnet": false, "largest_spin_moment_within_a_sphere_μB": 3.33}, "ground_state": {"method": "r²SCAN", "program": "dft", "energy_above_hull_meV_per_atom": 60, "magnetic_order": "antiferromagnetic"}, "notes_on_the_results": {"notes": ["It isn't an altermagnet, since a translation takes one spin's atoms to the other's, which makes the two spins' bands the same at every k-point. None of the orders that were searched is one."]}}